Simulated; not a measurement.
{"material": "amorphous SiO₂/largely crystalline HfO₂ with an oxide layer of 75% Lu and 25% Rb", "family": "dipole layers between amorphous silica and largely crystalline hafnia", "design": {"dopant": "Rb", "codopant": "Lu", "share": 75}, "added_cations_1e14_per_cm2": {"Lu": 5.44, "Rb": 1.81}, "method": "Learned potentials made this structure. NEP89 quenched the two films, and PET-MAD relaxed them, and then, with every mass set to 25 u, melted the middle of the stack at 5000 K, held it at 3200 K for 4.5 ps, cooled it to 1400 K in 9 ps and then to 100 K, and relaxed it. r²SCAN at 500 eV (PAW, Γ point, dipole correction) then relaxed it for up to 12 steps, towards 0.12 eV/Å. Atoms tagged 0 stayed where the potentials put them, and those tagged 2 moved as one body. The undoped stacks' and crystalline oxides' values were calculated beforehand in the DFT code, with the same PAW files. A threshold shift is the vacuum step of a blank, which is the same stack with a layer of HfO₂, less this stack's.", "check_against_measurements": "This method missed its check: for six elements, differences between mean shifts were 0.32 V off, where 0.25 was allowed and predicting no change gives 0.44. That supports a large change's direction, and not its size. The other quantities are unchecked. No measured shift was compared for Lu. No measured shift was compared for Rb.", "limits": "There is no silicon channel, gate metal or fixed charge, and the layer was put at the interface by hand. The potentials have no explicit long-range electrostatics. PET-MAD's energies favour large dipoles more than r²SCAN's do, so it probably exaggerates differences between layers. The slab's free faces can set its gap. The melt's height is fixed by an assumed volume for each oxide, which the added thickness mostly repeats.", "note": "This is one small glass. Its step scatters from glass to glass by 0.6 to 1.2 V, depending on the layer, so only the mean of many is a prediction. A state's shares are as the DFT code divides it among the atoms, and another division would give other shares.", "zero_of_the_shifts": "The blank only adds HfO₂ to HfO₂, which should shift nothing, yet its vacuum step lies 0.26 ± 0.05 V from that of the stack with no layer, for an unknown cause. So the zero of these shifts is unsure by about that much, and those from the blank were mostly more negative than the measured ones.", "threshold_shift_of_all_cells_V": {"mean": -0.663, "standard_error": 0.092, "cells": 127, "mean_from_the_stack_with_no_layer": -0.401}, "r2SCAN": {"vacuum_step_hafnia_less_silica_eV": -1.066, "slab_gap_eV": 3.848, "highest_filled_state_shares": {"Si": 0.0, "O": 0.84, "Hf": 0.01, "Rb": 0.0, "Lu": 0.14}, "lowest_empty_state_shares": {"Si": 0.0, "O": 0.42, "Hf": 0.56, "Rb": 0.01, "Lu": 0.01}, "threshold_shift_V": -0.729, "largest_force_left_eV_per_angstrom": 0.11, "dopants": {"Lu": {"effective_coordination_number": 4.79, "oxygen_bond_angstrom": 2.151, "share_of_its_oxygens_on_Si": 0.2, "share_of_its_oxygens_on_Hf": 0.76}, "Rb": {"effective_coordination_number": 5.2, "oxygen_bond_angstrom": 2.965, "share_of_its_oxygens_on_Si": 0.55, "share_of_its_oxygens_on_Hf": 0.36}}, "Si_O_Si_bridges": 45, "oxygens_on_one_Si": 6, "O_O_bonds": 0}, "structure_from_the_learned_potentials": {"cell_angstrom": [10.5, 10.5, 29.0], "elements": "Si O O Si O O Si O O O O O O O O O O O Si Si O Si O O O O Si Si O O Si O O Si Si O Si O Si Si O O O O Si Si O O O O O O O Si Si O O O Si Si Si O O Si O O O Si O O O Si O O O O Hf O O O O Hf O O O O Hf O O O O O O Hf O Hf O O Hf O O O O Hf Hf Hf Hf Hf O Hf Hf Hf Hf O Hf Hf Hf O Hf O O O O Hf O Hf O O O O O O O O O O Hf O O Hf O Hf O O Rb O Lu Lu O O O O O O Lu O Lu Lu O Rb Lu O", "tags": "001001101000110110010000100110111011001001111000011011011100100101110101111211211112112222121222212212221121211121221122111221112212122211222112111111111111111111", "positions_angstrom": [[9.808, 4.388, 5.976], [6.827, 3.411, 7.769], [9.418, 6.781, 12.089], [0.954, 9.727, 6.423], [6.502, 7.398, 5.427], [4.9, 6.82, 9.864], [3.04, 4.526, 9.151], [2.878, 5.903, 8.332], [8.502, 7.514, 9.79], [0.759, 0.532, 5.437], [5.803, 4.938, 5.979], [9.678, 7.114, 7.431], [5.079, 6.208, 12.425], [4.2, 0.582, 11.478], [9.866, 4.404, 7.59], [2.979, 8.359, 9.096], [10.284, 2.418, 12.835], [4.779, 7.23, 7.264], [6.358, 0.833, 6.411], [8.362, 0.675, 11.017], [8.28, 4.0, 5.581], [10.03, 7.358, 5.868], [0.396, 3.266, 5.483], [7.738, 0.859, 7.31], [6.449, 4.162, 10.265], [0.888, 8.255, 5.742], [6.811, 3.658, 6.173], [9.86, 6.954, 10.549], [2.892, 7.398, 11.503], [4.859, 0.7, 7.127], [0.082, 4.215, 9.049], [1.696, 6.688, 14.457], [5.829, 2.453, 12.149], [3.263, 0.778, 7.561], [5.814, 3.295, 9.03], [3.401, 4.893, 10.711], [3.914, 7.117, 8.607], [10.159, 9.804, 7.445], [5.648, 1.181, 11.122], [6.037, 6.415, 6.622], [4.265, 3.652, 8.588], [1.153, 4.409, 12.247], [5.726, 1.772, 9.604], [1.648, 3.83, 8.84], [4.091, 6.307, 11.204], [0.844, 1.93, 6.288], [7.196, 6.24, 7.781], [6.655, 10.052, 5.43], [10.175, 5.834, 5.301], [1.965, 2.038, 11.33], [10.301, 5.612, 9.797], [2.39, 1.992, 6.851], [0.573, 7.977, 10.33], [2.767, 0.784, 10.718], [7.415, 8.677, 5.824], [2.0, 9.908, 11.025], [10.284, 3.133, 10.237], [3.08, 0.952, 9.151], [9.21, 0.554, 7.957], [8.287, 7.394, 8.199], [9.682, 1.087, 13.56], [6.299, 2.237, 5.566], [8.869, 8.301, 5.18], [2.108, 8.4, 10.479], [10.222, 1.77, 7.488], [7.625, 4.483, 12.634], [6.834, 0.064, 11.217], [7.076, 3.413, 11.616], [7.6, 8.695, 7.467], [9.003, 0.358, 9.558], [2.43, 9.941, 7.091], [0.663, 3.024, 11.63], [0.98, 3.082, 18.141], [2.918, 7.879, 19.633], [6.275, 5.243, 20.089], [6.229, 8.949, 23.809], [6.238, 4.424, 18.15], [2.674, 5.418, 20.178], [2.731, 8.952, 23.811], [4.561, 5.614, 18.037], [7.979, 8.192, 18.005], [9.616, 9.302, 18.23], [9.753, 2.632, 19.863], [4.475, 6.546, 21.806], [9.791, 5.37, 20.008], [9.928, 8.483, 16.287], [4.474, 2.548, 23.383], [9.727, 6.51, 23.768], [0.977, 9.271, 21.997], [2.727, 3.697, 23.82], [9.904, 5.885, 15.514], [6.225, 1.256, 23.753], [6.126, 7.855, 19.822], [2.728, 10.386, 22.277], [0.97, 1.301, 21.798], [6.229, 10.387, 22.281], [4.473, 1.296, 21.797], [9.626, 7.928, 19.911], [9.729, 10.39, 22.284], [9.729, 8.954, 23.815], [2.708, 2.647, 19.92], [4.478, 9.269, 21.992], [7.978, 1.3, 21.801], [4.479, 7.802, 23.387], [1.001, 1.562, 19.662], [8.094, 1.336, 19.647], [0.975, 2.548, 23.388], [1.047, 7.204, 16.276], [6.222, 3.697, 23.81], [0.956, 6.821, 19.687], [7.892, 6.916, 19.628], [9.643, 4.02, 18.367], [7.98, 7.803, 23.388], [6.227, 0.627, 20.079], [6.226, 5.137, 22.286], [2.726, 5.138, 22.293], [4.525, 6.752, 19.756], [0.945, 0.41, 17.929], [0.978, 7.805, 23.392], [9.725, 1.258, 23.758], [2.709, 8.285, 16.447], [2.681, 0.129, 20.154], [7.678, 3.034, 18.619], [9.727, 5.14, 22.294], [7.981, 6.549, 21.805], [7.749, 1.813, 16.18], [9.716, 0.088, 20.059], [8.414, 0.55, 17.739], [7.978, 4.023, 22.0], [7.982, 9.271, 21.995], [4.773, 2.944, 18.452], [2.728, 6.51, 23.764], [4.125, 0.485, 17.922], [2.723, 1.255, 23.748], [0.977, 4.024, 22.005], [6.231, 6.507, 23.758], [4.3, 1.364, 19.742], [7.965, 5.568, 17.902], [4.473, 4.02, 21.995], [7.976, 2.551, 23.387], [9.725, 3.7, 23.82], [4.671, 1.897, 16.615], [2.91, 2.477, 15.94], [0.973, 6.551, 21.81], [3.661, 3.844, 13.495], [1.077, 5.727, 17.897], [8.3, 7.064, 16.15], [2.765, 4.241, 18.456], [9.469, 2.959, 16.554], [7.126, 7.162, 14.479], [8.112, 2.273, 11.118], [6.26, 3.323, 16.355], [8.315, 1.478, 14.339], [0.86, 8.274, 18.292], [0.859, 1.809, 16.273], [9.284, 0.142, 12.241], [0.169, 5.726, 13.562], [2.653, 9.41, 18.168], [6.032, 0.772, 15.836], [4.258, 8.304, 14.316], [7.191, 6.508, 12.624], [0.259, 0.622, 14.642]]}, "structure_after_r2SCAN": {"cell_angstrom": [10.5, 10.5, 29.0], "elements": "Si O O Si O O Si O O O O O O O O O O O Si Si O Si O O O O Si Si O O Si O O Si Si O Si O Si Si O O O O Si Si O O O O O O O Si Si O O O Si Si Si O O Si O O O Si O O O Si O O O O Hf O O O O Hf O O O O Hf O O O O O O Hf O Hf O O Hf O O O O Hf Hf Hf Hf Hf O Hf Hf Hf Hf O Hf Hf Hf O Hf O O O O Hf O Hf O O O O O O O O O O Hf O O Hf O Hf O O Rb O Lu Lu O O O O O O Lu O Lu Lu O Rb Lu O", "tags": "001001101000110110010000100110111011001001111000011011011100100101110101111211211112112222121222212212221121211121221122111221112212122211222112111111111111111111", "positions_angstrom": [[9.808, 4.388, 5.976], [6.827, 3.411, 7.769], [9.392, 6.659, 12.092], [0.954, 9.727, 6.423], [6.502, 7.398, 5.427], [4.894, 6.799, 9.868], [3.028, 4.519, 9.144], [2.878, 5.903, 8.332], [8.508, 7.486, 9.796], [0.759, 0.532, 5.437], [5.803, 4.938, 5.979], [9.678, 7.114, 7.431], [5.049, 6.124, 12.424], [4.183, 0.543, 11.472], [9.866, 4.404, 7.59], [2.973, 8.345, 9.097], [10.199, 2.411, 12.812], [4.779, 7.23, 7.264], [6.358, 0.833, 6.411], [8.319, 0.639, 10.968], [8.28, 4.0, 5.581], [10.03, 7.358, 5.868], [0.396, 3.266, 5.483], [7.738, 0.859, 7.31], [6.456, 4.151, 10.278], [0.888, 8.255, 5.742], [6.811, 3.658, 6.173], [9.846, 6.859, 10.562], [2.908, 7.374, 11.514], [4.859, 0.7, 7.127], [0.057, 4.139, 9.039], [1.434, 5.895, 14.372], [5.815, 2.441, 12.165], [3.263, 0.778, 7.561], [5.811, 3.292, 9.034], [3.39, 4.863, 10.702], [3.914, 7.117, 8.607], [10.159, 9.804, 7.445], [5.622, 1.172, 11.132], [6.037, 6.415, 6.622], [4.265, 3.652, 8.588], [1.078, 4.32, 12.005], [5.709, 1.773, 9.616], [1.637, 3.82, 8.843], [4.074, 6.265, 11.199], [0.844, 1.93, 6.288], [7.196, 6.24, 7.781], [6.655, 10.052, 5.43], [10.175, 5.834, 5.301], [1.898, 1.905, 11.331], [10.18, 5.488, 9.821], [2.39, 1.992, 6.851], [0.586, 7.838, 10.307], [2.751, 0.702, 10.708], [7.415, 8.677, 5.824], [1.968, 9.837, 11.005], [10.248, 2.947, 10.115], [3.074, 0.924, 9.15], [9.21, 0.554, 7.957], [8.287, 7.394, 8.199], [9.683, 0.956, 13.44], [6.299, 2.237, 5.566], [8.869, 8.301, 5.18], [2.095, 8.33, 10.477], [10.222, 1.77, 7.488], [7.703, 4.448, 12.611], [6.799, 0.038, 11.211], [7.068, 3.38, 11.622], [7.6, 8.695, 7.467], [8.952, 0.314, 9.523], [2.43, 9.941, 7.091], [0.608, 2.893, 11.523], [0.764, 2.577, 18.098], [2.788, 7.306, 19.427], [6.099, 4.633, 19.951], [6.066, 8.333, 23.646], [6.086, 3.886, 18.024], [2.535, 4.827, 20.012], [2.568, 8.335, 23.648], [4.417, 5.043, 17.855], [7.799, 7.688, 17.922], [9.473, 8.751, 18.103], [9.544, 2.036, 19.761], [4.313, 5.93, 21.644], [9.651, 4.79, 19.852], [9.761, 7.993, 16.149], [4.311, 1.932, 23.22], [9.564, 5.894, 23.605], [0.815, 8.654, 21.835], [2.564, 3.081, 23.657], [9.615, 5.387, 15.473], [6.062, 0.639, 23.591], [5.964, 7.25, 19.713], [2.565, 9.77, 22.114], [0.807, 0.684, 21.635], [6.067, 9.77, 22.118], [4.31, 0.679, 21.634], [9.495, 7.339, 19.771], [9.566, 9.774, 22.121], [9.566, 8.337, 23.652], [2.573, 2.051, 19.731], [4.316, 8.652, 21.829], [7.815, 0.683, 21.638], [4.316, 7.186, 23.224], [0.838, 1.009, 19.542], [7.921, 0.738, 19.491], [0.812, 1.932, 23.225], [0.863, 6.639, 16.116], [6.059, 3.081, 23.648], [0.844, 6.243, 19.518], [7.751, 6.359, 19.506], [9.414, 3.441, 18.288], [7.817, 7.186, 23.225], [6.062, 0.022, 19.913], [6.063, 4.521, 22.124], [2.563, 4.521, 22.13], [4.362, 6.155, 19.603], [0.788, -0.111, 17.782], [0.815, 7.188, 23.23], [9.563, 0.642, 23.595], [2.496, 7.789, 16.194], [2.517, -0.466, 19.979], [7.504, 2.43, 18.436], [9.565, 4.524, 22.131], [7.818, 5.932, 21.643], [7.616, 1.332, 16.063], [9.548, -0.5, 19.904], [8.274, 0.008, 17.569], [7.815, 3.406, 21.838], [7.819, 8.655, 21.832], [4.692, 2.354, 18.338], [2.565, 5.893, 23.601], [3.947, -0.046, 17.694], [2.561, 0.639, 23.586], [0.814, 3.408, 21.843], [6.068, 5.89, 23.595], [4.14, 0.754, 19.571], [7.798, 5.025, 17.798], [4.31, 3.403, 21.832], [7.813, 1.935, 23.225], [9.562, 3.083, 23.657], [4.544, 1.432, 16.476], [2.768, 2.248, 16.059], [0.811, 5.935, 21.647], [3.423, 4.017, 13.66], [1.037, 5.21, 17.717], [8.095, 6.641, 16.054], [2.622, 3.646, 18.236], [9.338, 2.448, 16.433], [7.035, 7.051, 14.344], [8.086, 2.235, 11.108], [6.122, 2.837, 16.203], [8.284, 1.151, 14.225], [0.706, 7.719, 18.141], [0.749, 1.384, 16.224], [9.34, 0.079, 12.084], [-0.248, 5.117, 13.474], [2.482, 8.858, 17.968], [5.895, 0.307, 15.634], [4.384, 8.349, 14.349], [7.152, 6.486, 12.475], [0.334, 0.432, 14.399]]}, "run_times": ["melt and quench of 2 cells with the learned potential PET-MAD, 64 runs (162 atoms): 2,003 to 5,338 s each on 4 vCPUs (AMD EPYC, Intel Xeon).", "r²SCAN relaxation, 128 runs (162 atoms): 145 to 901 s each on 16 vCPUs (AMD EPYC, Intel Xeon).", "HSE06 single point, 4 runs (162 atoms): 586 to 920 s each on 16 vCPUs (AMD EPYC, Intel Xeon)."]}